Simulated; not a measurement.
{"formula": "Co4NiRhIr2", "space_group": "P4/mmm", "property": "Bader charges", "method": {"name": "r²SCAN, with Bader's analysis of the density", "program": "our DFT code", "known_error": "In our tests on over 100 crystals, our DFT code's and VASP's mean charges of an element differed by 0.01 e in the median, and by about 0.3 e at most, in perchlorates, where our DFT code's match a calculation with all the electrons."}, "notes": ["Sites are numbered by element in the order of the structure's list, and are given only where an element's atoms differ by 0.05 e or more.", "A Bader charge is not an oxidation state: in a salt it's usually smaller, and in an alloy it also counts how the atoms share the space.", "Our own script averages the atoms' charges, and gives any maximum of the density on a bond between two like atoms of a non-metal or metalloid to those atoms.", "Electrons between the atoms, as in an electride, count as an atom's unless the density has a maximum there.", "The values leave out spin–orbit coupling.", "The remaining notes are on the crystal's structure and ground state.", "r²SCAN puts the magnetic metals Cr, Fe and Co too low in energy beside many of their compounds, so one that has been made can seem unstable, most of all where that element is among its competing phases.", "The magnetic orders were compared without spin–orbit coupling, which is strong on Rh and Ir, and can change which is lowest.", "r²SCAN can give a metal moments that are too large, or that the real one lacks, and can choose the wrong order."], "values": {"mean_charges_e": {"Co": 0.41, "Ni": 0.05, "Rh": -0.26, "Ir": -0.71}, "charges_of_unlike_sites_e": {"Ir1": -0.62, "Ir2": -0.79}, "mean_basin_volumes_Å3": {"Co": 10.1, "Ni": 10.8, "Rh": 14.2, "Ir": 16.9}}, "structure": {"cell": {"a": 3.727, "c": 7.146}, "sites": [["Co", "4i", 0, 0.5, 0.2447], ["Ni", "1a", 0, 0, 0], ["Rh", "1d", 0.5, 0.5, 0.5], ["Ir", "1b", 0, 0, 0.5], ["Ir", "1c", 0.5, 0.5, 0]], "relaxed_in": "r²SCAN", "starting_structure": "a calculated one from the Alexandria database"}, "ground_state": {"method": "r²SCAN", "program": "our DFT code", "energy_above_hull_meV_per_atom": 59, "magnetic_order": "ferromagnetic"}, "run_times": {"this_property": ["Our DFT code, r²SCAN single point with Bader charges (8 atoms, 968 k-points, spin-polarised): 1.9 min on 4 vCPUs (Intel Xeon)."]}}